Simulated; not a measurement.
{"formula": "CsSmTe2", "space_group": "R-3m", "property": "relaxed structure and formation energy", "method": {"name": "r²SCAN+rVV10", "program": "our DFT code"}, "notes": ["A learned potential took the relaxation's first steps, and DFT finished it. No distortion of lower symmetry was looked for, except any that an order of spins or orbitals brings, so the crystal may be unstable against one.", "The values with spin–orbit coupling rest on a further run, with no atom moved. All the others leave it out. In our tests on six compounds, our DFT code and VASP differed by 0.01 eV per atom on average in the coupling's effect on the formation energy.", "The hull is built from a list of measured and predicted phases of these elements, in the same method. Most of those were relaxed by a learned potential and then loosely by DFT, which in a few left the potential's cell as it was.", "The formation energy is relative to bcc Cs, rhombohedral Sm and trigonal Te.", "Our list of phases has no other structure of this formula, so none was compared.", "Sm is calculated as trivalent, with its 4f electrons held in the core, so their moment and levels are left out. Its PAW file is pslibrary's, regenerated with an added f projector that was set by agreement with VASP.", "Holding 4f in the core leaves false steps in formation energy from one lanthanide to the next. The energy above the hull mostly cancels these steps. A frozen 4f shell overstates the lanthanides' contraction. In our r²SCAN tests against measured cells, insulators' volumes were typically 2% too large with Pr or Nd and 1 to 2% too small with Dy to Tm, against 0.5% too large with Y, La or Lu. Sm's empty 4f level may really lie below the conduction band, and narrow the gap.", "The gap in r²SCAN+rVV10 is typically 20 to 30% too narrow, by our tests.", "With spin–orbit coupling a gap in r²SCAN+rVV10 is usually too narrow, so it needn't be nearer the real one than the gap without.", "Its values with spin–orbit coupling are our DFT code's without it, plus the changes that VASP finds in r²SCAN, since our DFT code can't add it with our PAW files that hold 4f electrons in the core."], "values": {"formation_energy_eV_per_atom": -1.682, "energy_above_hull_meV_per_atom": 0, "band_gap_eV": 1.49, "gap_is_direct": false, "least_direct_gap_eV": 2.25, "density_g_per_cm3": 5.57, "volume_Å3_per_atom": 40.11, "magnetic_order_without_4f_moments": "none", "formation_energy_with_spin_orbit_eV_per_atom": -1.668, "band_gap_with_spin_orbit_eV": 1.19, "least_direct_gap_with_spin_orbit_eV": 2.0, "dimensions_of_bonding": 3, "is_polar": false, "nearest_neighbours_Å": {"Sm–Te": 3.15, "Cs–Te": 3.78}, "neighbours": {"Cs": "6 Te at 3.78 Å", "Sm": "6 Te at 3.15 Å [SmTe₆ octahedron]", "Te": "3 Sm at 3.15 Å and 3 Cs at 3.78 Å"}, "lowest_mixture_of_other_formulas": [{"formula": "Cs3Sm7Te12", "space_group": "Pmn2_1", "share_of_atoms": 0.786, "formation_energy_eV_per_atom": -1.692, "structure_is_from": "the Materials Project"}, {"formula": "Cs2Te", "space_group": "Pnma", "share_of_atoms": 0.214, "formation_energy_eV_per_atom": -1.257, "structure_is_from": "the Materials Project"}], "energy_above_that_mixture_meV_per_atom": -83}, "structure": {"cell": {"a": 4.57, "c": 26.618}, "sites": [["Cs", "3a", 0, 0, 0], ["Sm", "3b", 0, 0, 0.5], ["Te", "6c", 0, 0, 0.2316]], "relaxed_in": "r²SCAN+rVV10", "before_relaxation": {"source": "a calculated one from the Alexandria database", "space_group": "R-3m", "cell": {"a": 4.632, "c": 26.81}, "sites": [["Cs", "3a", 0, 0, 0], ["Sm", "3b", 0, 0, 0.5], ["Te", "6c", 0, 0, 0.231]]}}, "notes_on_the_results": {"notes": ["Through its 6 Te, Sm shares edges with 6 Sm. That count leaves out Cs.", "The relaxed crystal is itself among the listed phases, one built by analogy with a form of CsNdTe₂.", "No moments survive from a start with parallel spins.", "The band gap is indirect, from Γ to the zone-boundary point k = (0, 0.5, 1). The least direct gap lies at the zone-boundary point k = (0, 0.5, 1). Here k is in the reciprocal axes of the conventional cell.", "In VASP's r²SCAN, the gap with spin–orbit coupling is 1.23 eV, against 1.53 eV without it. Its band edges weren't searched for again with spin–orbit coupling, so its gap with that may be too wide."], "on_the_method": {"known_error": "On compounds with a large volume per atom in our tests, it missed measured formation enthalpies by 0.06 eV per atom and volumes by 1.7% on average. Its competing phases and elements may have used any of our builds. Put on one zero, their energies agreed within 0.13 meV per atom in nine of ten, but about one magnetic run in fifty ended in another state."}}, "run_times": {"relaxation_and_ground_state": ["The learned potential PET-OMat, first guess at the structure, which DFT may not use (4 atoms): 7 s on 4 vCPUs (AMD EPYC).", "Our DFT code, r²SCAN+rVV10 single point (4 atoms, 50 k-points, spin-polarised): 8 s on 4 vCPUs (Intel Xeon).", "Our DFT code, r²SCAN+rVV10 relaxation, 2 runs (4 atoms): 12 s (50 k-points, 6 steps) and 14 s (256 k-points, 5 steps) on 4 vCPUs (Intel Xeon).", "Our DFT code, r²SCAN+rVV10 single point with band energies, 2 runs (4 atoms, 50 k-points): 8 s (bands at 14 k-points) and 10 s (bands at 48 k-points) on 4 vCPUs (Intel Xeon)."]}}